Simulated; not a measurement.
{"material": "V₂B₃ on GaP(110)", "family": "metallic compounds on III–V and II–VI semiconductors", "design": {"semiconductor": "GaP", "face": "(110)", "contact": "V2B3"}, "name": "V₂B₃ on GaP(110)", "semiconductor": "GaP", "semiconductor_face": "(110)", "contact": "V2B3", "contact_structure": "relaxed from COD 1510956", "contact_space_group": "Cmcm", "spin": "none, so any magnetic order is left out", "terminating_element": null, "segregated_element": null, "method": "Periodic cells of alternating semiconductor and contact, each with two interfaces and its own orientation of the contact, which takes the strain. The learned potential PET-MAD chose each cell's endings and arrangement. Our DFT code then relaxed all but the semiconductor's middle in r²SCAN (PAW, 480 eV). A barrier joins r²SCAN's Fermi level to the bulk's HSE06 band edges through the electrostatic potential in that middle, with spin–orbit coupling in the valence edge. It and the interface energy are means of the cell's two interfaces. The interface energy is against the bulk semiconductor and the strained contact, whose strain energy is the learned potential's, at the chemical potentials given, which are in the middle of any range that is left free, and against the pure element for any added atoms. That with no reservoir has each cell at the potentials that favour it least, of those that the two crystals allow. A relaxation has settled once its forces are under 0.12 eV/Å and the next step promises under 0.03 eV, or once they are under 0.35 eV/Å and two steps have gained under 0.03 eV.", "check_against_measurements": {"summary": "This method failed its comparison with measurements on such contacts. Against 47 published barriers of cleanly laid contacts on III–V crystals, nearly all pure metals and two on an antimony-covered face, it was 0.30 eV off (root mean square), and 0.19 eV too low on average. The difference between two contacts on one crystal was 0.22 eV off, which is worse than the 0.17 eV of predicting none, though the difference between two semiconductors under one metal did beat that. These compounds, the ordered alloys and interface energies are unchecked. So these values are this method's, and aren't known to be a real contact's.", "properties": {}}, "notes": ["with one cell, the barrier is that of the arrangement found, and another search could give a different one", "every interface is clean and at 0 K; the search lets the outer 3 to 4 Å of each crystal mix, which for a reactive metal can take up most or all of the contact, as that may be only 11 Å thick", "the search is short and can miss the lowest arrangement, and the barriers have no image lowering or band bending", "the k-mesh is shifted to leave out the zone's centre, so states at a band's very edge aren't sampled; a negative barrier means that the Fermi level lies in the band, and its size is rough", "VASP supplied the band edges' small steps from the k-mesh to the true extrema, and the spin–orbit shift"], "electron_barrier_eV": 1.06, "hole_barrier_eV": 1.18, "hse06_band_gap_eV": 2.23, "interface_energy_J_per_m2": 1.81, "interface_energy_with_no_reservoir_J_per_m2": 3.13, "values_are": "means over the cells", "cells_without_a_result": 0, "barrier_standard_error_eV": 0.14, "barrier_standard_error_is": "from the 0.14 eV by which such a contact's cells usually scatter", "chemical_potentials_against_the_elements_eV": {"Ga": -0.53, "P": -0.53, "V": -1.06, "B": -0.71}, "cells": [{"contact_face": "(010)", "contact_strains_percent": [4.1, -0.1], "area_angstrom2": 84.0, "formula": "B90Ga56P58V72", "electron_barrier_eV": 1.06, "hole_barrier_eV": 1.18, "interface_energy_J_per_m2": 1.81, "k_mesh": [4, 4, 1], "largest_force_eV_per_angstrom": 0.108, "relaxation_settled": true, "thickest_mixed_layer_angstrom": 0.0, "contact_atoms": 162, "contact_atoms_over_3.6_angstrom_from_the_semiconductors": 108, "structure_from_the_learned_potential": {"lattice_angstrom": [[7.707, 5.45, 0.0], [-7.707, 5.45, 0.0], [-1.084, 1.497, 43.999]], "species": ["V", "V", "V", "V", "V", "V", "V", "V", "V", "B", "B", "B", "B", "B", "B", "B", "B", "B", "B", "B", "B", "B", "B", "B", "B", "B", "B", "V", "V", "V", "V", "V", "V", "V", "V", "V", "P", "P", "P", "P", "P", "Ga", "Ga", "Ga", "Ga", "P", "P", "Ga", "Ga", "P", "Ga", "P", "Ga", "Ga", "Ga", "P", "Ga", "Ga", "P", "P", "P", "Ga", "P", "Ga", "P", "Ga", "P", "Ga", "P", "Ga", "P", "Ga", "P", "Ga", "P", "Ga", "P", "Ga", "P", "Ga", "P", "Ga", "P", "Ga", "P", "Ga", "P", "Ga", "P", "Ga", "P", "Ga", "P", "Ga", "P", "Ga", "P", "Ga", "P", "Ga", "P", "Ga", "P", "Ga", "P", "Ga", "P", "Ga", "P", "Ga", "P", "Ga", "P", "Ga", "P", "Ga", "P", "P", "P", "P", "P", "Ga", "Ga", "Ga", "Ga", "Ga", "Ga", "Ga", "P", "P", "Ga", "P", "P", "P", "P", "P", "P", "Ga", "Ga", "Ga", "Ga", "Ga", "Ga", "Ga", "Ga", "P", "P", "P", "P", "P", "V", "V", "V", "V", "V", "V", "V", "V", "V", "B", "B", "B", "B", "B", "B", "B", "B", "B", "B", "B", "B", "B", "B", "B", "B", "B", "B", "V", "V", "V", "V", "V", "V", "V", "V", "V", "V", "V", "V", "V", "V", "V", "V", "V", "V", "B", "B", "B", "B", "B", "B", "B", "B", "B", "B", "B", "B", "B", "B", "B", "B", "B", "B", "V", "V", "V", "V", "V", "V", "V", "V", "V", "B", "B", "B", "B", "B", "B", "B", "B", "B", "B", "B", "B", "B", "B", "B", "B", "B", "B", "V", "V", "V", "V", "V", "V", "V", "V", "V", "B", "B", "B", "B", "B", "B", "B", "B", "B", "B", "B", "B", "B", "B", "B", "B", "B", "B", "V", "V", "V", "V", "V", "V", "V", "V", "V"], "cartesian_positions_angstrom": [[2.671, 9.176, -15.671], [-1.609, 9.787, -15.666], [-2.474, 5.546, -15.668], [-6.748, 6.162, -15.66], [4.391, 6.76, -15.658], [1.806, 4.938, -15.666], [0.103, 7.364, -15.654], [-4.192, 7.967, -15.647], [-0.762, 3.129, -15.654], [3.958, 4.63, -15.019], [0.546, 9.483, -15.017], [-2.035, 7.665, -15.011], [2.243, 7.063, -15.014], [6.52, 6.463, -14.999], [-4.628, 5.845, -15.002], [-2.892, 3.424, -14.994], [-0.341, 5.248, -14.999], [1.385, 2.828, -14.984], [-0.306, 10.704, -14.112], [3.115, 5.848, -14.114], [-3.761, 4.633, -14.1], [-2.902, 8.866, -14.062], [-1.194, 6.461, -14.061], [1.397, 8.266, -14.059], [-5.476, 7.06, -14.036], [0.512, 4.04, -14.077], [-2.044, 2.217, -14.036], [-3.35, 6.724, -13.38], [0.085, 1.931, -13.345], [0.978, 6.106, -13.354], [-0.722, 8.639, -13.357], [3.516, 7.972, -13.336], [2.647, 3.784, -13.316], [5.269, 5.507, -13.338], [-5.881, 4.896, -13.317], [-1.631, 4.365, -13.315], [-2.902, 8.768, -12.07], [3.155, 5.889, -12.088], [-0.245, 10.699, -12.032], [0.416, 4.135, -11.908], [-3.755, 4.614, -11.968], [-5.508, 7.1, -11.822], [-2.037, 2.236, -11.78], [-1.19, 6.659, -11.803], [1.374, 8.091, -11.66], [5.733, 6.959, -9.567], [-5.692, 6.718, -9.563], [3.723, 5.74, -9.637], [-0.058, 11.021, -9.622], [-1.808, 6.527, -9.562], [-3.806, 5.292, -9.608], [1.754, 7.002, -9.508], [0.16, 5.243, -9.541], [-1.9, 8.169, -7.797], [2.011, 2.695, -7.678], [3.869, 4.116, -7.864], [-1.932, 2.767, -7.604], [1.861, 8.248, -7.574], [-0.045, 9.599, -7.737], [-3.869, 4.056, -7.638], [0.075, 3.983, -7.614], [-3.832, 5.465, -5.754], [1.928, 6.791, -5.754], [-0.011, 0.016, -5.77], [-1.922, 6.839, -5.821], [0.0, 5.46, -5.762], [-1.94, 1.342, -5.756], [3.859, 5.413, -5.822], [1.95, 1.343, -5.768], [-1.927, 8.175, -3.854], [-3.854, 4.088, -3.854], [1.927, 2.725, -3.854], [0.0, 9.538, -3.854], [1.927, 8.175, -3.854], [0.0, 4.088, -3.854], [-1.927, 2.725, -3.854], [3.854, 4.088, -3.854], [0.0, 0.0, -1.927], [-1.927, 6.812, -1.927], [3.854, 5.45, -1.927], [1.927, 1.362, -1.927], [-3.854, 5.45, -1.927], [1.927, 6.812, -1.927], [0.0, 5.45, -1.927], [-1.927, 1.362, -1.927], [1.927, 2.725, 0.0], [0.0, 9.538, 0.0], [-1.927, 2.725, 0.0], [3.854, 4.088, 0.0], [-1.927, 8.175, 0.0], [-3.854, 4.088, 0.0], [1.927, 8.175, 0.0], [0.0, 4.088, 0.0], [3.854, 5.45, 1.927], [1.927, 1.362, 1.927], [0.0, 5.45, 1.927], [-1.927, 1.362, 1.927], [0.0, 0.0, 1.927], [-1.927, 6.812, 1.927], [-3.854, 5.45, 1.927], [1.927, 6.812, 1.927], [-1.927, 2.725, 3.854], [3.854, 4.088, 3.854], [1.927, 8.175, 3.854], [0.0, 4.088, 3.854], [1.927, 2.725, 3.854], [0.0, 9.538, 3.854], [-1.927, 8.175, 3.854], [-3.854, 4.088, 3.854], [-0.003, 5.454, 5.774], [-1.927, 1.359, 5.789], [-3.866, 5.45, 5.76], [1.922, 6.809, 5.809], [3.852, 5.448, 5.79], [1.928, 1.362, 5.77], [0.003, 0.002, 5.761], [-1.939, 6.805, 5.772], [-0.012, 9.519, 7.671], [-3.878, 4.071, 7.673], [0.013, 4.066, 7.688], [3.847, 4.104, 7.75], [1.935, 2.733, 7.68], [-1.935, 8.179, 7.683], [-1.95, 2.742, 7.699], [1.92, 8.145, 7.763], [-0.088, 10.968, 9.497], [-3.875, 5.487, 9.526], [0.068, 5.412, 9.603], [-1.867, 6.702, 9.537], [-5.816, 6.772, 9.562], [3.862, 5.436, 9.724], [5.714, 6.869, 9.662], [1.925, 6.835, 9.795], [-0.197, 9.717, 11.433], [-3.921, 4.224, 11.491], [0.068, 3.98, 11.488], [3.949, 3.79, 11.486], [-1.787, 7.952, 11.472], [1.954, 2.552, 11.535], [-2.005, 2.836, 11.549], [1.776, 8.46, 11.561], [7.142, 5.349, 13.583], [-3.977, 4.946, 13.703], [4.574, 3.919, 13.722], [0.256, 4.356, 13.743], [-1.526, 6.836, 13.839], [2.016, 1.872, 13.896], [-2.185, 2.504, 13.958], [2.863, 6.022, 13.989], [1.212, 8.598, 14.012], [-0.116, 2.153, 15.24], [0.702, 6.49, 15.24], [-3.574, 7.074, 15.239], [-6.134, 5.23, 15.259], [3.327, 8.217, 15.26], [-1.859, 4.638, 15.269], [-0.967, 8.812, 15.278], [5.043, 5.896, 15.282], [2.412, 3.982, 15.303], [-3.987, 4.924, 15.96], [0.288, 4.316, 15.96], [7.162, 5.522, 15.983], [4.571, 3.718, 15.985], [2.864, 6.123, 15.984], [-1.431, 6.746, 16.003], [2.005, 1.89, 16.026], [1.173, 8.556, 16.038], [-2.247, 2.513, 16.037], [-0.557, 5.535, 16.907], [-4.834, 6.131, 16.917], [-3.129, 3.721, 16.922], [-2.283, 7.956, 16.923], [1.137, 3.102, 16.926], [3.73, 4.922, 16.933], [0.302, 9.771, 16.937], [2.016, 7.337, 16.94], [-1.395, 1.29, 16.94], [1.574, 5.223, 17.574], [5.869, 4.621, 17.581], [-2.704, 5.836, 17.58], [-5.257, 4.018, 17.585], [-0.981, 3.419, 17.587], [4.158, 7.044, 17.59], [-0.135, 7.646, 17.592], [3.292, 2.804, 17.595], [0.73, 0.984, 17.597], [1.155, 3.11, 19.252], [-1.411, 1.292, 19.256], [3.723, 4.926, 19.25], [-0.561, 5.531, 19.248], [-3.124, 3.717, 19.251], [2.013, 7.347, 19.253], [-2.271, 7.954, 19.253], [-4.839, 6.136, 19.253], [0.301, 9.769, 19.256], [0.729, 0.989, 19.886], [5.866, 4.622, 19.881], [3.296, 2.806, 19.885], [-0.985, 3.412, 19.884], [4.155, 7.045, 19.883], [1.583, 5.228, 19.879], [-2.698, 5.834, 19.881], [-5.265, 4.016, 19.883], [-0.129, 7.649, 19.884], [-0.128, 2.201, 20.817], [5.009, 5.833, 20.815], [2.439, 4.018, 20.815], [-1.842, 4.624, 20.815], [3.298, 8.256, 20.815], [0.726, 6.437, 20.814], [-3.555, 7.044, 20.816], [-6.122, 5.227, 20.817], [-0.986, 8.861, 20.816], [2.013, 1.897, 21.684], [7.151, 5.53, 21.684], [4.581, 3.714, 21.684], [0.3, 4.32, 21.684], [-2.269, 2.503, 21.684], [2.869, 6.136, 21.684], [-1.413, 6.741, 21.683], [-3.981, 4.925, 21.684], [1.157, 8.557, 21.684], [-0.128, 2.2, 22.534], [5.01, 5.833, 22.533], [2.44, 4.017, 22.533], [-1.841, 4.622, 22.533], [3.298, 8.255, 22.532], [0.728, 6.438, 22.532], [-3.554, 7.044, 22.533], [-6.123, 5.227, 22.534], [-0.985, 8.861, 22.533], [0.728, 0.989, 23.391], [5.866, 4.622, 23.392], [3.296, 2.806, 23.392], [-0.985, 3.411, 23.392], [4.154, 7.044, 23.391], [1.584, 5.227, 23.392], [-2.698, 5.833, 23.391], [-5.266, 4.016, 23.391], [-0.129, 7.65, 23.391], [-1.412, 1.292, 24.24], [3.725, 4.925, 24.24], [1.156, 3.108, 24.24], [-3.124, 3.714, 24.239], [2.013, 7.346, 24.239], [-0.557, 5.53, 24.24], [-4.838, 6.136, 24.24], [0.3, 9.769, 24.24], [-2.27, 7.952, 24.24], [0.729, 0.989, 25.108], [5.866, 4.621, 25.11], [3.296, 2.806, 25.11], [-0.984, 3.412, 25.109], [4.155, 7.044, 25.109], [1.583, 5.225, 25.111], [-2.698, 5.832, 25.109], [-5.265, 4.015, 25.108], [-0.129, 7.649, 25.109], [-0.128, 2.2, 26.04], [5.011, 5.833, 26.04], [2.439, 4.016, 26.045], [-1.841, 4.622, 26.043], [3.298, 8.254, 26.041], [0.727, 6.438, 26.04], [-3.555, 7.044, 26.039], [-6.122, 5.227, 26.038], [-0.985, 8.86, 26.043], [7.153, 5.53, 26.668], [4.58, 3.713, 26.673], [2.012, 1.897, 26.672], [-2.267, 2.505, 26.673], [2.871, 6.135, 26.67], [0.296, 4.318, 26.677], [-3.982, 4.923, 26.672], [1.158, 8.557, 26.669], [-1.414, 6.742, 26.672]]}, "structure_relaxed_in_r2scan": {"lattice_angstrom": [[7.707, 5.45, 0.0], [-7.707, 5.45, 0.0], [-1.088, 1.493, 44.021]], "species": ["V", "V", "V", "V", "V", "V", "V", "V", "V", "B", "B", "B", "B", "B", "B", "B", "B", "B", "B", "B", "B", "B", "B", "B", "B", "B", "B", "V", "V", "V", "V", "V", "V", "V", "V", "V", "P", "P", "P", "P", "P", "Ga", "Ga", "Ga", "Ga", "P", "P", "Ga", "Ga", "P", "Ga", "P", "Ga", "Ga", "Ga", "P", "Ga", "Ga", "P", "P", "P", "Ga", "P", "Ga", "P", "Ga", "P", "Ga", "P", "Ga", "P", "Ga", "P", "Ga", "P", "Ga", "P", "Ga", "P", "Ga", "P", "Ga", "P", "Ga", "P", "Ga", "P", "Ga", "P", "Ga", "P", "Ga", "P", "Ga", "P", "Ga", "P", "Ga", "P", "Ga", "P", "Ga", "P", "Ga", "P", "Ga", "P", "Ga", "P", "Ga", "P", "Ga", "P", "Ga", "P", "Ga", "P", "P", "P", "P", "P", "Ga", "Ga", "Ga", "Ga", "Ga", "Ga", "Ga", "P", "P", "Ga", "P", "P", "P", "P", "P", "P", "Ga", "Ga", "Ga", "Ga", "Ga", "Ga", "Ga", "Ga", "P", "P", "P", "P", "P", "V", "V", "V", "V", "V", "V", "V", "V", "V", "B", "B", "B", "B", "B", "B", "B", "B", "B", "B", "B", "B", "B", "B", "B", "B", "B", "B", "V", "V", "V", "V", "V", "V", "V", "V", "V", "V", "V", "V", "V", "V", "V", "V", "V", "V", "B", "B", "B", "B", "B", "B", "B", "B", "B", "B", "B", "B", "B", "B", "B", "B", "B", "B", "V", "V", "V", "V", "V", "V", "V", "V", "V", "B", "B", "B", "B", "B", "B", "B", "B", "B", "B", "B", "B", "B", "B", "B", "B", "B", "B", "V", "V", "V", "V", "V", "V", "V", "V", "V", "B", "B", "B", "B", "B", "B", "B", "B", "B", "B", "B", "B", "B", "B", "B", "B", "B", "B", "V", "V", "V", "V", "V", "V", "V", "V", "V"], "cartesian_positions_angstrom": [[2.68, 9.177, -15.678], [-1.604, 9.799, -15.684], [-2.474, 5.557, -15.678], [-6.743, 6.17, -15.674], [4.395, 6.766, -15.684], [1.809, 4.945, -15.685], [0.105, 7.372, -15.668], [-4.19, 7.974, -15.668], [-0.756, 3.131, -15.674], [3.965, 4.637, -15.028], [0.554, 9.489, -15.034], [-2.035, 7.675, -15.015], [2.244, 7.07, -15.027], [6.526, 6.471, -15.025], [-4.622, 5.849, -15.022], [-2.886, 3.43, -15.014], [-0.336, 5.253, -15.018], [1.387, 2.834, -15.006], [-0.292, 10.714, -14.116], [3.114, 5.867, -14.124], [-3.752, 4.635, -14.097], [-2.896, 8.874, -14.054], [-1.185, 6.465, -14.069], [1.4, 8.27, -14.058], [-5.476, 7.057, -14.058], [0.509, 4.04, -14.084], [-2.04, 2.223, -14.062], [-3.352, 6.726, -13.388], [0.08, 1.933, -13.35], [0.977, 6.091, -13.354], [-0.712, 8.658, -13.367], [3.529, 7.981, -13.338], [2.648, 3.806, -13.342], [5.281, 5.526, -13.368], [-5.87, 4.905, -13.328], [-1.625, 4.371, -13.316], [-2.942, 8.756, -12.006], [3.213, 5.875, -12.082], [-0.247, 10.693, -12.024], [0.4, 4.142, -11.903], [-3.754, 4.633, -11.976], [-5.474, 7.21, -11.807], [-2.037, 2.296, -11.769], [-1.226, 6.754, -11.787], [1.311, 8.07, -11.68], [5.718, 6.953, -9.582], [-5.698, 6.698, -9.571], [3.702, 5.724, -9.668], [-0.073, 11.01, -9.636], [-1.796, 6.498, -9.553], [-3.8, 5.274, -9.616], [1.734, 7.012, -9.534], [0.181, 5.194, -9.564], [-1.907, 8.161, -7.821], [2.012, 2.683, -7.692], [3.859, 4.121, -7.861], [-1.936, 2.757, -7.623], [1.848, 8.244, -7.595], [-0.056, 9.6, -7.732], [-3.876, 4.046, -7.635], [0.071, 3.974, -7.605], [-3.836, 5.461, -5.761], [1.923, 6.796, -5.757], [-0.018, 0.016, -5.775], [-1.928, 6.842, -5.823], [-0.004, 5.459, -5.77], [-1.945, 1.346, -5.755], [3.853, 5.411, -5.831], [1.947, 1.342, -5.764], [-1.927, 8.175, -3.854], [-3.854, 4.088, -3.854], [1.927, 2.725, -3.854], [0.0, 9.538, -3.854], [1.927, 8.175, -3.854], [0.0, 4.088, -3.854], [-1.927, 2.725, -3.854], [3.854, 4.088, -3.854], [0.0, 0.0, -1.927], [-1.927, 6.812, -1.927], [3.854, 5.45, -1.927], [1.927, 1.362, -1.927], [-3.854, 5.45, -1.927], [1.927, 6.812, -1.927], [0.0, 5.45, -1.927], [-1.927, 1.362, -1.927], [1.927, 2.725, 0.0], [0.0, 9.538, 0.0], [-1.927, 2.725, 0.0], [3.854, 4.088, 0.0], [-1.927, 8.175, 0.0], [-3.854, 4.088, 0.0], [1.927, 8.175, 0.0], [0.0, 4.088, 0.0], [3.854, 5.45, 1.927], [1.927, 1.362, 1.927], [0.0, 5.45, 1.927], [-1.927, 1.362, 1.927], [0.0, 0.0, 1.927], [-1.927, 6.812, 1.927], [-3.854, 5.45, 1.927], [1.927, 6.812, 1.927], [-1.927, 2.725, 3.854], [3.854, 4.088, 3.854], [1.927, 8.175, 3.854], [0.0, 4.088, 3.854], [1.927, 2.725, 3.854], [0.0, 9.538, 3.854], [-1.927, 8.175, 3.854], [-3.854, 4.088, 3.854], [-0.004, 5.451, 5.78], [-1.928, 1.359, 5.786], [-3.865, 5.448, 5.764], [1.922, 6.812, 5.804], [3.85, 5.444, 5.797], [1.928, 1.36, 5.766], [0.002, -0.001, 5.767], [-1.939, 6.808, 5.77], [-0.012, 9.521, 7.675], [-3.879, 4.073, 7.673], [0.013, 4.063, 7.687], [3.846, 4.106, 7.753], [1.936, 2.728, 7.68], [-1.936, 8.177, 7.69], [-1.954, 2.741, 7.701], [1.919, 8.141, 7.769], [-0.092, 10.963, 9.515], [-3.871, 5.478, 9.543], [0.078, 5.4, 9.616], [-1.862, 6.692, 9.525], [-5.815, 6.763, 9.553], [3.863, 5.429, 9.749], [5.712, 6.869, 9.653], [1.923, 6.84, 9.79], [-0.206, 9.73, 11.454], [-3.928, 4.221, 11.499], [0.07, 3.963, 11.491], [3.972, 3.761, 11.475], [-1.757, 7.91, 11.484], [1.968, 2.537, 11.535], [-2.013, 2.826, 11.557], [1.762, 8.445, 11.59], [7.075, 5.333, 13.601], [-3.978, 5.005, 13.688], [4.54, 4.008, 13.709], [0.292, 4.468, 13.727], [-1.542, 6.849, 13.823], [2.01, 1.89, 13.894], [-2.19, 2.5, 13.941], [2.821, 6.011, 13.926], [1.272, 8.582, 14.0], [-0.105, 2.163, 15.246], [0.705, 6.514, 15.261], [-3.568, 7.078, 15.234], [-6.121, 5.238, 15.256], [3.338, 8.234, 15.286], [-1.863, 4.64, 15.269], [-0.964, 8.799, 15.272], [5.052, 5.915, 15.286], [2.414, 3.982, 15.307], [-3.983, 4.93, 15.981], [0.289, 4.314, 15.977], [7.165, 5.528, 15.976], [4.58, 3.722, 15.988], [2.869, 6.13, 15.973], [-1.434, 6.746, 16.001], [2.013, 1.892, 16.016], [1.172, 8.574, 16.042], [-2.235, 2.521, 16.034], [-0.556, 5.541, 16.924], [-4.829, 6.136, 16.932], [-3.124, 3.727, 16.943], [-2.278, 7.96, 16.935], [1.143, 3.106, 16.94], [3.73, 4.931, 16.933], [0.302, 9.777, 16.945], [2.023, 7.343, 16.947], [-1.389, 1.296, 16.952], [1.574, 5.23, 17.586], [5.87, 4.628, 17.586], [-2.699, 5.837, 17.592], [-5.256, 4.022, 17.601], [-0.979, 3.426, 17.592], [4.16, 7.055, 17.602], [-0.133, 7.652, 17.602], [3.292, 2.813, 17.596], [0.737, 0.983, 17.596], [1.161, 3.114, 19.258], [-1.411, 1.297, 19.262], [3.728, 4.929, 19.254], [-0.554, 5.533, 19.256], [-3.124, 3.717, 19.261], [2.019, 7.352, 19.262], [-2.265, 7.955, 19.26], [-4.837, 6.139, 19.259], [0.3, 9.773, 19.26], [0.73, 0.993, 19.891], [5.868, 4.625, 19.89], [3.3, 2.809, 19.892], [-0.981, 3.415, 19.892], [4.158, 7.048, 19.892], [1.587, 5.231, 19.889], [-2.696, 5.837, 19.89], [-5.264, 4.02, 19.895], [-0.126, 7.654, 19.893], [-0.126, 2.204, 20.823], [5.012, 5.836, 20.823], [2.443, 4.021, 20.823], [-1.838, 4.626, 20.824], [3.3, 8.258, 20.824], [0.73, 6.441, 20.822], [-3.551, 7.048, 20.823], [-6.121, 5.231, 20.825], [-0.984, 8.864, 20.824], [2.015, 1.902, 21.692], [7.151, 5.533, 21.69], [4.585, 3.718, 21.689], [0.306, 4.322, 21.691], [-2.268, 2.507, 21.693], [2.871, 6.139, 21.69], [-1.411, 6.744, 21.691], [-3.981, 4.927, 21.692], [1.157, 8.561, 21.693], [-0.125, 2.204, 22.542], [5.012, 5.835, 22.541], [2.444, 4.02, 22.542], [-1.839, 4.626, 22.542], [3.3, 8.258, 22.542], [0.73, 6.442, 22.541], [-3.552, 7.048, 22.542], [-6.122, 5.23, 22.542], [-0.984, 8.864, 22.542], [0.73, 0.992, 23.397], [5.868, 4.624, 23.397], [3.3, 2.809, 23.397], [-0.982, 3.414, 23.397], [4.156, 7.046, 23.396], [1.586, 5.23, 23.397], [-2.696, 5.836, 23.396], [-5.265, 4.02, 23.397], [-0.128, 7.652, 23.396], [-1.411, 1.294, 24.245], [3.727, 4.928, 24.248], [1.161, 3.111, 24.247], [-3.125, 3.716, 24.247], [2.014, 7.349, 24.246], [-0.553, 5.532, 24.247], [-4.837, 6.14, 24.246], [0.298, 9.773, 24.249], [-2.267, 7.956, 24.25], [0.73, 0.992, 25.116], [5.868, 4.624, 25.116], [3.299, 2.808, 25.116], [-0.983, 3.414, 25.114], [4.156, 7.046, 25.114], [1.586, 5.229, 25.116], [-2.695, 5.836, 25.116], [-5.266, 4.019, 25.114], [-0.128, 7.652, 25.114], [-0.125, 2.203, 26.047], [5.013, 5.835, 26.046], [2.442, 4.019, 26.05], [-1.84, 4.625, 26.048], [3.299, 8.258, 26.044], [0.73, 6.441, 26.045], [-3.552, 7.047, 26.047], [-6.121, 5.231, 26.048], [-0.983, 8.863, 26.049], [7.152, 5.534, 26.678], [4.584, 3.716, 26.685], [2.016, 1.902, 26.682], [-2.268, 2.505, 26.677], [2.874, 6.138, 26.676], [0.303, 4.321, 26.682], [-3.981, 4.926, 26.679], [1.156, 8.56, 26.678], [-1.41, 6.742, 26.679]]}}], "notes_on_the_results": {"notes": ["the search could add or remove atoms at the chemical potentials given, as if from a reservoir, and the interface energy includes what that gained; had the two crystals been their only source, with pure elements left over, the same cells would give 3.13 J/m², or less if those elements reacted in turn"]}, "run_times": ["structure search with the learned potential PET-MAD, 3 runs (235 to 276 atoms): 1,064 to 1,186 s each on 16 vCPUs (Intel Xeon).", "r²SCAN relaxation in our DFT code (276 atoms): 910 s on 16 vCPUs (AMD EPYC).", "r²SCAN single point in our DFT code (276 atoms): 654 s on 60 vCPUs (AMD EPYC)."]}